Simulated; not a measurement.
{"formula": "KGeH", "space_group": "P2_1/m", "property": "refractive index and optical absorption", "method": {"name": "r²SCAN+rVV10 by independent particles, moved to HSE06's gap, without excitons, local fields, phonons or spin–orbit coupling", "program": "dft", "known_error": "In our tests on 54 crystals with direct gaps over 1.2 eV, it missed the refractive index measured below the gap by 3% on average, while Abbe numbers were about a quarter too high, and absorption near the edge was often only half the measured."}, "notes": ["Local fields would lower the index and the absorption most for light polarised perpendicular to its layers. In our tests on four layered semiconductors, that index less the one within the layers was 0.2 to 0.6 too high, so a large birefringence may be half the real one, and a small one many times too small or of the wrong sign.", "The onsets share the error of HSE06's gap. In our tests on 150 semiconductors to which it gave 1 to 4 eV, HSE06 missed the measured gap by 0.3 eV on average, and was up to about 1 eV too narrow in ionic ones.", "Coordinates of k are in the reciprocal axes of the conventional cell."], "caution": "Some of these results are doubtful; see the notes after them.", "values": {"refractive_index_at_long_wavelengths": 2.69, "electronic_permittivity": 7.4, "refractive_index_at_589_nm": 3.2, "refractive_index_at_589_nm_by_polarisation": {"along a": 2.29, "perpendicular to the ab plane": 2.7, "along b": 4.6}, "birefringence_at_long_wavelengths": 1.019, "birefringence_at_589_nm": 2.308, "abbe_number": null, "onset_of_direct_absorption_at_1_per_μm_eV": 1.1, "onset_above_band_gap_eV": 0.03, "onset_of_direct_absorption_at_10_per_μm_eV": 1.91, "direct_absorption_at_589_nm_per_μm": 12, "efficiency_of_an_ideal_solar_cell_0.5_μm_thick_by_direct_absorption_percent": 30.9}, "structure": {"cell": {"a": 5.104, "b": 4.115, "c": 6.782, "beta": 110.92}, "sites": [["K", "2e", 0.1683, 0.25, 0.2984], ["Ge", "2e", 0.4209, 0.25, 0.8744], ["H", "2e", 0.1157, 0.25, 0.8923]], "relaxed_in": "r²SCAN+rVV10", "starting_structure": "a guess, made by putting other elements into another crystal's structure, and relaxing or resizing it with learned potentials"}, "ground_state": {"method": "r²SCAN+rVV10", "program": "dft", "energy_above_hull_meV_per_atom": 0, "magnetic_order": "none"}, "notes_on_the_results": {"notes": ["Every transition is moved up by 0.23 eV, which makes the least direct gap 1.08 eV, as in HSE06. That is also its band gap, to within 0.02 eV.", "The transition across r²SCAN+rVV10's least direct gap, at a point near k = (0.2, 0, 0.36), is allowed: its Kane energy 2|p|²/m is 1.32 eV, as a mean over polarisations.", "Some polarisation reaches 1 per μm at 1.08 eV, and at 2.30 eV all of them do, a spread of 1.22 eV. The first polarisation lies nearly perpendicular to the ab plane and the last at 11° from a, 86° apart.", "Up to 8 eV, the mean ε₂, smoothed by 0.1 eV, has peaks of 11 at 2.7 eV, 5.9 at 4.3 eV and 5.8 at 5.4 eV.", "Light of 589 nm lies above the direct gap, so the index there is the real part of a complex one, which we haven't tested and which can change fast with the wavelength. The mean index rises by 0.1064 from 656 to 486 nm, for an Abbe number of 20.7, which doesn't count, since the crystal absorbs at or near those wavelengths.", "The mean indices, the absorption, its onsets and the efficiency are from n and k averaged over the three principal polarisations, whose permittivities are the eigenvalues of the complex tensor. The electronic permittivity is the mean of those eigenvalues in the static limit, and so needn't be the mean index squared. At 589 nm the three polarisations have indices of 2.30, 2.70 and 4.60, and coefficients 4πk/λ of 0.96, 12 and 23 per μm. The onsets that are given for single polarisations are for linear ones, which needn't be these. Where the polarisations differ much, a real film or powder can be far from their mean, depending on its grains' size and orientation.", "Sunlight (AM1.5G) offers 44.9 mA/cm² above the band gap of 1.07 eV, of which a film 500 nm thick on a mirror, with no reflection at its front, absorbs 43.2. With only the radiative loss of a perfect absorber with that gap, a film's efficiency would be 30.9%.", "The remaining notes are on the crystal's structure and ground state.", "At its size, the gap in r²SCAN+rVV10 is typically 20 to 40% too narrow, by our tests, and can be under half the real one."]}, "run_times": {"this_property": ["HSE06 single point with band energies (6 atoms, 120 k-points, bands at 6 k-points): 10 s on 16 vCPUs (AMD EPYC).", "r²SCAN+rVV10 single point with independent-particle optics (6 atoms, 240 k-points, 120-point k-mesh for the optics, 50 bands, k·p interpolation between the k-points): 25 s on 4 vCPUs (AMD EPYC).", "r²SCAN+rVV10 single point with independent-particle optics (6 atoms, 240 k-points, 1 k-point for the optics, 10 empty bands): 9 s on 4 vCPUs (AMD EPYC).", "Together these used 4.9 vCPU-minutes."]}}